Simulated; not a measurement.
{"formula": "BaMgPdAg", "space_group": "R3m", "property": "Bader charges", "method": {"name": "r²SCAN, with Bader's analysis of the density", "program": "our DFT code", "known_error": "In our tests on over 100 crystals, our DFT code's and VASP's mean charges of an element differed by 0.01 e in the median, and by about 0.3 e at most, in perchlorates, where our DFT code's match a calculation with all the electrons."}, "notes": ["A Bader charge is not an oxidation state: in a salt it's usually smaller, and in an alloy it also counts how the atoms share the space.", "Our own script averages the atoms' charges, and gives any maximum of the density on a bond between two like atoms of a non-metal or metalloid to those atoms.", "Electrons between the atoms, as in an electride, count as an atom's unless the density has a maximum there."], "structure": {"cell": {"a": 4.684, "c": 16.92}, "sites": [["Ba", "3a", 0, 0, 0], ["Mg", "3a", 0, 0, 0.4921], ["Pd", "3a", 0, 0, 0.8053], ["Ag", "3a", 0, 0, 0.1974]], "relaxed_in": "r²SCAN", "starting_structure": "a calculated one from the Alexandria database"}, "values": {"mean_charges_e": {"Ba": 1.22, "Mg": 1.39, "Pd": -1.56, "Ag": -1.05}, "mean_basin_volumes_Å3": {"Ba": 30.8, "Mg": 9.3, "Pd": 34.6, "Ag": 32.3}}, "ground_state": {"method": "r²SCAN", "program": "our DFT code", "energy_above_hull_meV_per_atom": 59, "magnetic_order": "none"}, "run_times": {"this_property": ["Our DFT code, r²SCAN single point with Bader charges (4 atoms, 1,960 k-points): 44 s on 4 vCPUs (Intel Xeon)."]}}